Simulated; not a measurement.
{"formula": "Ga4SnTe7", "space_group": "Pmn2_1", "property": "Bader charges", "method": {"name": "r²SCAN+rVV10, with Bader's analysis of the density", "program": "our DFT code", "known_error": "In our tests on over 100 crystals, our DFT code's and VASP's mean charges of an element differed by 0.01 e in the median, and by about 0.3 e at most, in perchlorates, where our DFT code's match a calculation with all the electrons."}, "notes": ["A Bader charge is not an oxidation state: in a salt it's usually smaller, and in an alloy it also counts how the atoms share the space.", "Our own script averages the atoms' charges, and gives any maximum of the density on a bond between two like atoms of a non-metal or metalloid to those atoms.", "The values leave out spin–orbit coupling.", "The remaining notes are on the crystal's structure and ground state.", "Without spin–orbit coupling, a narrow gap in r²SCAN+rVV10 of a compound of Sb, Te, Hg or Tl can be too wide as well as too narrow."], "caution": "The crystal's structure or ground state is in some doubt; see the notes after the results.", "values": {"mean_charges_e": {"Ga": 0.67, "Sn": 0.68, "Te": -0.48}, "mean_basin_volumes_Å3": {"Ga": 17.8, "Sn": 36.0, "Te": 41.4}}, "structure": {"cell": {"a": 16.445, "b": 7.137, "c": 6.787}, "sites": [["Ga", "4b", 0.1252, 0.1621, 0], ["Ga", "4b", 0.2477, 0.6776, 0.0055], ["Sn", "2a", 0, 0.4601, 0.5437], ["Te", "2a", 0, 0.3727, 0.1033], ["Te", "4b", 0.1164, 0.8264, 0.135], ["Te", "4b", 0.1167, 0.1521, 0.6086], ["Te", "4b", 0.2364, 0.6772, 0.6134]], "relaxed_in": "r²SCAN+rVV10", "starting_structure": "a calculated one from the Alexandria database"}, "ground_state": {"method": "r²SCAN+rVV10", "program": "our DFT code", "energy_above_hull_meV_per_atom": 33, "magnetic_order": "none"}, "notes_on_the_results": {"notes": ["The remaining notes are on the crystal's structure and ground state.", "Another structure of this formula, one built by analogy with a form of Ga₄SnSe₇, in space group Pc, lies 19 meV per atom below the crystal."]}, "run_times": {"this_property": ["Our DFT code, r²SCAN+rVV10 single point with Bader charges (24 atoms, 60 k-points): 77 s on 16 vCPUs (Intel Xeon)."]}}